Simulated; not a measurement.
{"formula": "LiSm2IrO6", "space_group": "P2_1/c", "property": "effective masses", "method": {"name": "r²SCAN without spin–orbit coupling or phonons, as the bare bands' conductivity masses, averaged over each edge's carriers at 300 K", "program": "Our DFT code and BoltzTraP2 26.3.1", "known_error": "We have no test on magnets or on bands as narrow as its electrons' and holes', whose masses depend strongly on the functional, and whose real carriers often hop as small polarons."}, "notes": ["A carrier's mass is the harmonic mean over directions.", "The distance to the next band is the least at one k-point, among the states within 0.1 eV of the edge.", "Spin–orbit coupling on its heavy atoms can change the masses markedly.", "Real 4f levels, which are left out, can lie within the gap, and then take the place of a band edge.", "The moments are held in their order, which a real crystal may have lost at 300 K. Another order, even of nearly the same energy, can halve or double a heavy mass.", "Values are capped at 50 mₑ. A heavier mass is only rough, and the interpolation's noise can make it far too light.", "The remaining notes are on the crystal's structure and ground state.", "Sm is calculated as trivalent, with its 4f electrons held in the core, so their moment and levels are left out. Its PAW file is pslibrary's, regenerated with an added f projector that was set by agreement with VASP.", "Sm's empty 4f level may really lie below the conduction band, and narrow the gap.", "The ground state's values with spin–orbit coupling are our DFT code's without it, plus the changes that VASP finds in r²SCAN, since our DFT code can't add it with our PAW files that hold 4f electrons in the core.", "The magnetic orders were compared without spin–orbit coupling, which is strong on Ir, and can change which is lowest.", "r²SCAN can choose the wrong magnetic order, or give one to a crystal that really has none."], "caution": "Some of these results are doubtful; see the notes after them.", "values": {"electron_mass_mₑ": 5.2, "electron_masses_by_direction_mₑ": {"at 11° from the normal to the ab plane": 2.6, "at 11° from a": 7.6, "along b": 15}, "electron_density_of_states_mass_mₑ": 4.1, "effective_density_of_conduction_states_at_300_K_per_cm3": 2.1e+20, "distance_to_the_next_conduction_band_of_its_spin_eV": 0.0, "hole_mass_mₑ": 9.7, "hole_masses_by_direction_mₑ": {"at 18° from a": 4.3, "at 18° from the normal to the ab plane": 16, "along b": "over 50"}, "hole_density_of_states_mass_mₑ": 9.7, "effective_density_of_valence_states_at_300_K_per_cm3": 7.5e+20, "distance_to_the_next_valence_band_of_its_spin_eV": 0.0}, "structure": {"cell": {"a": 5.336, "b": 5.72, "c": 9.215, "beta": 123.4}, "sites": [["Li", "2a", 0, 0, 0], ["Sm", "4e", 0.2269, 0.0755, 0.7453], ["Ir", "2d", 0.5, 0, 0.5], ["O", "4e", 0.1437, 0.1869, 0.4481], ["O", "4e", 0.2755, 0.7132, 0.4477], ["O", "4e", 0.3517, 0.032, 0.2503]], "relaxed_in": "r²SCAN", "starting_structure": "a measured one from the Crystallography Open Database"}, "ground_state": {"method": "r²SCAN", "program": "our DFT code", "energy_above_hull_meV_per_atom": 0, "magnetic_order_without_4f_moments": "antiferromagnetic"}, "notes_on_the_results": {"notes": ["Holes: 4.28 mₑ at 18° from a, 15.7 at 18° from the normal to the ab plane and 87 along b, with a harmonic mean of 9.71. Their density-of-states mass, with all bands and valleys, is 9.67 mₑ. At the edge's own wavevector, the next band of its spin lies 0.11 eV lower. Among the states within 0.1 eV of the edge, that vertical distance falls to zero.", "The gap of these bands, 0.32 eV, is well under HSE06's, 1.52, but HSE06 can overstate the gaps of such compounds, so either may be the nearer.", "The real crystal may be a metal, without these band edges.", "The magnetic cell is twice as large as the crystal's primitive cell. That folds the bands, so the next band can be the same one, brought from another wavevector.", "The remaining notes are on the crystal's structure and ground state.", "The ground state's band edges weren't searched for again with spin–orbit coupling, so its gap with that may be too wide.", "Without a U, the gap in r²SCAN of a compound with moments on an open d shell can be several times too narrow.", "By the formula's charges, its Ir has four 5d electrons, and in an octahedron spin–orbit coupling usually leaves such an ion with no moment (J = 0). So the real crystal may well have no moments on Ir, and no order of them. In our tests K₂OsBr₆ and Ba₂YIrO₆ kept their moments even with the coupling, though both are really non-magnetic (Warzanowski et al., doi:10.1103/PhysRevB.108.125120, 2023; and Hammerath et al., arXiv:1707.06027, 2017)."]}, "run_times": {"this_property": ["Our DFT code, r²SCAN single point with band energies, 5 runs (40 atoms, 96 k-points, spin-polarised): from 98 s (bands at 42 k-points) to 6.2 min (bands at 320 k-points) on 16 vCPUs (AMD EPYC), summing to 20 min.", "BoltzTraP2, band interpolation and Boltzmann transport (40 atoms, 16 bands, 337 irreducible k-points): 7 s on 4 vCPUs (AMD EPYC).", "Together these used 5.3 vCPU-hours."]}}